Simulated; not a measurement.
{"formula": "ScAg2", "space_group": "Cmcm", "property": "plasma frequency and Fermi velocity", "method": {"name": "r²SCAN", "program": "The DFT code and BoltzTraP2 26.3.1", "known_error": "In our tests on 28 metals, its plasma frequencies missed the measured ones by 13% in the median and were mostly too high, most of all in the magnets Fe and FeSn, at 1.7 and 2.6 times the measured."}, "notes": ["BoltzTraP2 interpolated the bands from 770 irreducible k-points. The sums over the Fermi surface are at 300 K, without spin–orbit coupling. The plasma frequency is Drude's, unscreened. All electrons are taken to have one mean free path λ, which isn't calculated. Correlations that make electrons heavier are left out."], "caution": "The crystal's structure or ground state is in some doubt; see the notes after the results.", "structure": {"cell": {"a": 3.625, "b": 13.579, "c": 4.59}, "sites": [["Sc", "4c", 0, 0.0935, 0.25], ["Ag", "4c", 0, 0.4278, 0.25], ["Ag", "4c", 0, 0.7628, 0.25]], "relaxed_in": "r²SCAN", "starting_structure": "a calculated one from the Alexandria database"}, "values": {"plasma_frequency_eV": 4.48, "rms_fermi_velocity_1e5_m_per_s": 5.38, "resistivity_times_mean_free_path_1e-16_ohm_m2": 14.0, "lowest_plasma_frequency_eV": 3.82, "highest_plasma_frequency_eV": 4.9, "resistivity_times_mean_free_path_along_best_axis_1e-16_ohm_m2": 11.1, "resistivity_times_mean_free_path_along_worst_axis_1e-16_ohm_m2": 21.3}, "ground_state": {"method": "r²SCAN", "program": "dft", "energy_above_hull_meV_per_atom": 100, "magnetic_order": "none"}, "notes_on_the_results": {"notes": ["The plasma frequency is 4.90 eV along a, 4.65 along c and 3.82 along b, with a root mean square of 4.48. On their own k-mesh, these sums have 0.50 states per eV and atom at the Fermi level.", "The resistivity times λ is 11.1 × 10⁻¹⁶ Ω m² along a, 12.8 along c and 21.3 along b, with a harmonic mean of 14.0.", "The remaining notes are on the crystal's structure and ground state.", "The crystal lies 100 meV per atom above another structure of this formula, one from the Materials Project in space group I4/mmm."]}, "run_times": {"this_property": ["r²SCAN single point with band energies (6 atoms, 450 k-points, bands at 125 k-points): 16 s on 4 vCPUs (Intel Xeon).", "r²SCAN single point with band energies, 4 runs (6 atoms, 450 k-points): from 10 s (bands at 312 k-points) to 13 s (bands at 770 k-points) on 16 vCPUs (Intel Xeon), summing to 46 s.", "BoltzTraP2, band interpolation and Boltzmann transport, 3 runs (6 atoms, 6 bands): from 4 s (312 irreducible k-points) to 7 s (770 irreducible k-points) on 4 vCPUs (AMD EPYC), summing to 17 s.", "Together these used 14 vCPU-minutes."]}}